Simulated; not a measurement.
{"title": "SiHCl₂* → SiCl₂* + H*, at neighbouring atoms of two dimers in one row (Si–SiHCl₂ and Si–H) on Si(001)-2×1", "sort": "decomposition of an adsorbed fragment", "process": "epitaxy on Si from the vapour, or its doping, pretreatment or contamination", "equation": "SiHCl₂* → SiCl₂* + H*", "surface": "Si(001)-2×1: rows of dimers, eight to a cell. It is clean but for the reacting site. The site is neighbouring atoms of two dimers in one row (Si and Si), of which the first bears SiHCl₂ and the second H. In the equation, * marks a group on the surface.", "series": [{"series": "decomposition of an adsorbed fragment, as the site changes (reaction: SiHCl₂* → SiCl₂* + H*; crystal: Si; face: (001)-2×1; cover of the other sites: none; other atom's group: H)", "what_changes": "the site", "here": "at neighbouring atoms of two dimers in one row (Si–SiHCl₂ and Si–H)"}, {"series": "decomposition of an adsorbed fragment, as the reaction changes (crystal: Si; face: (001)-2×1; cover of the other sites: none; site: neighbouring atoms of two dimers in one row; other atom's group: H)", "what_changes": "the reaction", "here": "SiHCl₂* → SiCl₂* + H*, at neighbouring atoms of two dimers in one row (Si–SiHCl₂ and Si–H)"}, {"series": "decomposition of an adsorbed fragment, as the crystal changes (reaction: SiHCl₂* → SiCl₂* + H*; face: (001)-2×1; cover of the other sites: none; site: neighbouring atoms of two dimers in one row; other atom's group: H)", "what_changes": "the crystal", "here": "Si, at neighbouring atoms of two dimers in one row (Si–SiHCl₂ and Si–H)"}], "method": {"slab": "The slab has 7 atomic layers, and was built at the bulk's r²SCAN+rVV10 lattice constants. Its lowest two layers are held, as is the underside's ending of H. The top's reconstruction and cover were chosen, and weren't tested against others. For this record DFT relaxed all but the 64 held atoms of the slab's 149 (Si₁₁₃H₃₄Cl₂), in a periodic cell of 15.37 by 15.37 Å at 90° (2.36 nm²) that is 25 Å high.", "dft": "Plane-wave PAW DFT in our DFT code, with a cutoff of 510 eV (around which the plane waves fade out), the single k-point (0.25, 0.25), Gaussian smearing of 0.02 eV and a dipole correction. Structures were converged on r²SCAN+rVV10's own forces, to 0.03 eV/Å unless a doubt says otherwise, by our optimiser, in which a learned potential only chooses the next point. Each energy is then a single point with a search for lower electronic states, magnetic ones included. The values in HSE06-D3(BJ), rev-vdW-DF2 and RPBE are such single points on r²SCAN+rVV10's structures, and not those methods' own minima or saddles. RPBE has no dispersion term, so can put a state that dispersion binds, as it does a large adsorbed molecule, far too high.", "search": "Paths were searched with the potential PET-MAD (PET-MAD-S 1.6, learned from r²SCAN without spin), with D3(BJ) added. From 13 choices of reacting atoms it relaxed 144 poses with the bonds half made, tried to climb from 24 of them to saddles, and drove the bonds from 10 other starts, and found 12 paths, repeats included. The choices were of these sorts: the group's H moves to a surface Si atom that is bonded to its site, and its Si atom bonds to a surface Si atom that is bonded to its site; the group's H moves to a surface Si atom that is bonded to its site, and its Si atom bonds to a surface Si atom that is two bonds from its site; the group's H moves to a surface Si atom that is bonded to its site, and its Si atom bonds to a surface Si atom that is three or more bonds from its site; the group's H moves to a surface Si atom that is two bonds from its site, and its Si atom bonds to a surface Si atom that is bonded to its site; the group's H moves to a surface Si atom that is two bonds from its site, and its Si atom bonds to a surface Si atom that is three or more bonds from its site; the group's H moves to a surface Si atom that is three or more bonds from its site, and its Si atom bonds to a surface Si atom that is bonded to its site; the group's H moves to a surface Si atom that is three or more bonds from its site, and its Si atom bonds to a surface Si atom that is two bonds from its site; the group's H moves to a surface Si atom that is three or more bonds from its site, and its Si atom bonds to a surface Si atom that is three or more bonds from its site. 4 of the lowest paths were then tried in DFT. The record gives one that runs downhill from the gas if there is one, and otherwise the lowest, preferring those without side reactions. Each saddle has a negative curvature in DFT, and was followed down on both sides. A lower path, or another reaction altogether, may exist.", "zero_point_terms": "They are harmonic, from the vibrations of 12 atoms at and around the reacting bonds, with all the others held. Each is for r²SCAN+rVV10's own states, and needn't suit a method whose value is between others."}, "known_errors": ["This sort of step missed our check against measurements. Against a barrier that we estimated from the measured lifetime of SiH₃ on Si(001) and an assumed prefactor, with zero-point terms added and the lowest of our mechanisms, r²SCAN+rVV10 was 0.34 eV too low (36% of its size). On the same structures the error was 0.34 eV (37%) in HSE06-D3(BJ), 0.53 eV (56%) in rev-vdW-DF2, 0.40 eV (43%) in RPBE.", "In 94 random steps of this kind, a second search with two to four times the tries found a path more than 0.1 eV lower, or one with no barrier, in 6, where barriers averaged 1.0 eV. Six slower ones hadn't ended, and neither search can find a mechanism that wasn't among its routes.", "On our structures, mostly of non-metals, VASP's single points repeated 133 of r²SCAN+rVV10's barriers to 0.008 eV on average (1% of their mean size), and 159 reaction energies to 0.012 eV (1%). A finer k-mesh moved such values by under 0.01 eV on average (under 1%), and by 0.17 eV at most.", "Energies are electronic ones, extrapolated to no smearing, with no zero-point, thermal or entropy terms and no spin–orbit coupling. They hold for this slab and coverage, and the slab's size wasn't varied for this case."], "doubts": ["Some of these results are doubtful; see the notes after them."], "reacting_bonds": {"site_and_mechanism": "the group's H moves to a surface Si atom that is three or more bonds from its site, and its Si atom bonds to a surface Si atom that is bonded to its site", "bonds_to_form": ["H149–Si16", "Si146–Si12"], "bonds_to_break": ["Si146–H149"]}, "outcome": "One saddle was found on the path.", "values": [{"quantity": "barrier", "definition": "The energy of the saddle less that of the surface before the step.", "eV": null}, {"quantity": "reverse barrier", "definition": "The energy of the saddle less that of the path's end.", "eV": null}, {"quantity": "reaction energy", "definition": "The energy of the path's end less that of the surface before the step. It's negative where the step releases energy. The product is the minimum in which this path ends, and may not be the lowest.", "eV": {"r²SCAN+rVV10": -0.74, "HSE06-D3(BJ)": -0.66, "rev-vdW-DF2": -0.75, "RPBE": -0.81}, "agreement": "The slab's 3 methods with dispersion agree on the sign, and span 0.09 eV, or 12% of r²SCAN+rVV10's value. RPBE, without dispersion, has the same sign as r²SCAN+rVV10.", "zero_point_term_to_add_eV": {"r²SCAN+rVV10": 0.0}}, {"quantity": "reaction energy to the lowest product found", "definition": "The same equation's energy, to the lowest product of a separate search over sites and conformers, which a learned potential proposed and DFT relaxed. No path to that product was calculated. This case's series take this value. Its route or site, before it relaxed: the group's H moves to a surface Si atom that is bonded to its site, and its Si atom bonds to a surface Si atom that is two bonds from its site. In it Si7 is bonded to Si23, Si8, Si146 and Si19; Si12 is bonded to H149, Si24, Si28 and Si11; Si146 is bonded to Cl147, Cl148, Si11 and Si7; H149 is bonded to Si12. It's the lower of the two in r²SCAN+rVV10, but in RPBE the product of the plain reaction energy lies lower. It has unpaired, opposed spins, unlike the path's end.", "eV": {"r²SCAN+rVV10": -0.88, "HSE06-D3(BJ)": -0.79, "rev-vdW-DF2": -0.73, "RPBE": -0.75}, "agreement": "The slab's 3 methods with dispersion agree on the sign, and span 0.15 eV, or 17% of r²SCAN+rVV10's value. RPBE, without dispersion, has the same sign as r²SCAN+rVV10."}], "notes": ["No rate is given, since the barrier or the vibrations that were calculated don't support one.", "HSE06-D3(BJ)'s values are less sure, since the program warned of the surface before the step, the saddle and the path's end (dispersion reference change)."], "states": {"about": "All of these are r²SCAN+rVV10's, unless a key names another method. An atom's number is its place in the cell, and a bonded neighbour is any atom within about 1.3 times the sum of the covalent radii, which at a saddle can be a mere contact. Energies count from the surface before the step, with any arriving gas far away. An imaginary wavenumber is from DFT's curvature along a direction that the optimiser's model gave, so its size is a lower limit. Stiff vibrations are the harmonic ones above 1300 cm⁻¹, of the atoms around the reacting bonds alone. Bader's charges are left out where their basins were doubtful, and on a slab with covalent bonds between like atoms, where their signs can mislead. Löwdin's are on another scale, and are too positive by the electrons that their orbitals miss, as their mean shows. Atoms' moments are Hirshfeld's. A slab's gap and edges are those of the whole thin slab at its k-points, surface states and underside included, so they aren't the material's own. Those points omit Γ, so they can overstate even the slab's gap, and serve only to compare states. The dipole is the whole cell's, and is positive where its positive end is on top.", "in_order": [{"state": "the surface before the step", "is": "a minimum", "energy_eV": 0.0, "lengths_Å": {"H149–Si16": 5.32, "Si146–Si12": 3.98, "Si146–H149": 1.48}, "stiff_vibrations_per_cm": [2159, 2234], "bonded_neighbours_Å": {"Si12": "Si28 2.34, Si24 2.34, Si11 2.39", "Si16": "Si32 2.34, Si28 2.35, Si15 2.40", "Si146": "H149 1.48, Cl148 2.06, Cl147 2.07, Si11 2.33", "H149": "Si146 1.48"}, "loewdin_charges_e": {"Si12": 0.04, "Si16": 0.04, "Si146": 0.8, "H149": -0.06, "mean of all atoms": 0.04}, "moments_muB": {"cell": 0.0, "Si16": 0.56, "Si12": -0.56}, "gap_eV": {"r²SCAN+rVV10": 0.63, "HSE06-D3(BJ)": 1.0}, "band_edges_from_the_vacuum_eV": {"r²SCAN+rVV10": {"highest_filled": -5.28, "lowest_empty": -4.65}, "HSE06-D3(BJ)": {"highest_filled": -5.44, "lowest_empty": -4.45}}, "dipole_e_Å": -0.25}, {"state": "the path's start", "is": "a minimum", "energy_eV": 0.0, "lengths_Å": {"H149–Si16": 5.32, "Si146–Si12": 3.99, "Si146–H149": 1.48}}, {"state": "the saddle", "is": "a saddle", "energy_eV": 1.11, "lengths_Å": {"H149–Si16": 1.85, "Si146–Si12": 2.6, "Si146–H149": 1.8}, "angles_deg": {"Si146–H149–Si16": 144, "H149–Si146–Si12": 78}, "imaginary_wavenumber_per_cm": 623, "stiff_vibrations_per_cm": [2187], "bonded_neighbours_Å": {"Si12": "Si28 2.29, Si24 2.33, Si11 2.39, Si146 2.60", "Si16": "H149 1.85, Si28 2.34, Si15 2.40, Si32 2.44", "Si146": "H149 1.80, Cl147 2.07, Cl148 2.08, Si11 2.36, Si12 2.60", "H149": "Si146 1.80, Si16 1.85"}, "loewdin_charges_e": {"Si12": 0.1, "Si16": 0.06, "Si146": 0.68, "H149": -0.07, "mean of all atoms": 0.04}, "gap_eV": {"r²SCAN+rVV10": 0.64, "HSE06-D3(BJ)": 1.01}, "dipole_e_Å": -0.48}, {"state": "the path's end", "is": "a minimum", "energy_eV": -0.74, "lengths_Å": {"H149–Si16": 1.49, "Si146–Si12": 2.32, "Si146–H149": 4.31}, "stiff_vibrations_per_cm": [2178, 2183], "bonded_neighbours_Å": {"Si12": "Si146 2.32, Si28 2.35, Si24 2.35, Si11 2.46", "Si16": "H149 1.49, Si32 2.35, Si28 2.36, Si15 2.41", "Si146": "Cl148 2.05, Cl147 2.05, Si11 2.31, Si12 2.32", "H149": "Si16 1.49"}, "loewdin_charges_e": {"Si12": -0.03, "Si16": 0.17, "Si146": 0.71, "H149": -0.03, "mean of all atoms": 0.04}, "gap_eV": {"r²SCAN+rVV10": 0.66, "HSE06-D3(BJ)": 1.04}, "dipole_e_Å": -0.32}]}, "structures": {"about": "Positions in Å of the reacting groups and the atoms that hold them, with the vacuum along +z. The slab is periodic in its plane, so two bonded atoms may be printed a cell apart. The minima and saddles are r²SCAN+rVV10's.", "the path's start": "Si11 8.44 7.68 14.93; Si12 10.83 7.65 14.91; Si15 8.37 11.54 14.99; Si16 10.77 11.53 14.96; Si24 11.42 5.68 13.79; Si28 11.45 9.61 13.78; Si32 11.44 13.42 13.76; Si146 7.47 7.46 17.04; Cl147 5.48 8.03 16.91; Cl148 7.54 5.48 17.61; H149 8.05 8.24 18.15", "the saddle": "Si11 8.44 7.77 14.98; Si12 10.80 7.73 14.62; Si15 8.30 11.54 14.94; Si16 10.69 11.32 15.09; Si24 11.45 5.65 13.82; Si28 11.45 9.68 13.61; Si32 11.43 13.31 13.91; Si146 9.68 8.50 16.85; Cl147 8.70 9.54 18.35; Cl148 10.50 6.88 17.86; H149 10.60 9.97 16.36", "the path's end": "Si11 8.40 7.70 14.90; Si12 10.86 7.67 14.90; Si15 8.38 11.57 15.01; Si16 10.78 11.55 15.02; Si24 11.41 5.66 13.81; Si28 11.42 9.65 13.78; Si32 11.43 13.42 13.74; Si146 9.62 7.68 16.86; Cl147 9.62 9.37 18.04; Cl148 9.56 6.01 18.04; H149 11.36 11.60 16.39"}, "notes_on_the_results": {"doubts": ["The path was built on another form of the surface, to which the potential relaxed it. In DFT that lies 0.18 eV above the prepared one, whose place it takes as the reference.", "The search met a form of the surface 0.28 eV below the one that it began from, and energies count from the lower. A state that doesn't share that form may be too high by about as much.", "The program warned of the lowest product in HSE06-D3(BJ) (dispersion reference change)."]}, "run_times": ["relaxations with the learned potential PET-MAD and D3(BJ) (149 atoms): 79 s on 8 vCPUs (AMD EPYC).", "r²SCAN+rVV10 relaxation in our DFT code, with the learned potential PET-MAD choosing the steps, 18 runs (149 atoms): 78 to 1,195 s each on 16 vCPUs (AMD EPYC, Intel Xeon).", "r²SCAN+rVV10 single point in our DFT code, with a search for lower electronic states, 21 runs (149 atoms): 158 to 1,445 s each on 16 vCPUs (AMD EPYC, AMD EPYC 9755, Intel Xeon, Intel Xeon 6975P-C, Intel Xeon Platinum 8488C).", "search for the step's paths with the learned potential PET-MAD and D3(BJ) (149 atoms): 3,704 s on 16 vCPUs (Intel Xeon).", "r²SCAN+rVV10 search for saddles and their ends in our DFT code, with the learned potential PET-MAD choosing the steps (149 atoms): 17,359 s on 16 vCPUs (AMD EPYC).", "rev-vdW-DF2 single point in our DFT code, with a search for lower electronic states, 2 runs (149 atoms): 131 to 239 s each on 16 vCPUs (AMD EPYC, Intel Xeon).", "RPBE single point in our DFT code, with a search for lower electronic states, 2 runs (149 atoms): 165 to 321 s each on 16 vCPUs (Intel Xeon).", "HSE06-D3(BJ) single point in our DFT code, with a search for lower electronic states, 2 runs (149 atoms): 29 to 42 s each on one H100.", "rev-vdW-DF2 single points on 2 structures in our DFT code, with a search for lower electronic states (149 atoms): 120 s on 16 vCPUs (AMD EPYC).", "RPBE single points on 2 structures in our DFT code, with a search for lower electronic states (149 atoms): 111 s on 16 vCPUs (AMD EPYC).", "HSE06-D3(BJ) single points on 2 structures in our DFT code, with a search for lower electronic states (149 atoms): 51 s on one H100.", "r²SCAN+rVV10 force constants by finite differences in our DFT code, 3 runs (149 atoms): 1,361 to 4,176 s each on 16 vCPUs (Intel Xeon).", "search for the lowest product with the learned potential PET-MAD and D3(BJ) (149 atoms): 648 s on 16 vCPUs (AMD EPYC)."]}